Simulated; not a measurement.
{"formula": "V2O(PO4)", "space_group": "I4_1/amd", "property": "relaxed structure and formation energy", "method": {"name": "r²SCAN", "program": "dft", "known_error": "On oxides and halides in our tests, it missed measured formation enthalpies by 0.07 eV per atom and volumes by 1% on average. Its competing phases and elements may have used any of our builds. Put on one zero, their energies agreed within 0.13 meV per atom in nine of ten, but about one magnetic run in fifty ended in another state."}, "notes": ["A learned potential took the relaxation's first steps, and DFT finished it. No distortion of lower symmetry was looked for, except any that an order of spins or orbitals brings, so the crystal may be unstable against one.", "The hull is built from a list of measured and predicted phases of these elements, in the same method. Most of those were relaxed by a learned potential and then loosely by DFT, which in a few left the potential's cell as it was.", "In our tests the cohesive energies of 22 transition metals missed by 0.4 eV per atom on average, and a compound carries its elements' errors in proportion.", "A label such as O1 counts that element's sites, in the structure's order.", "The formation energy is relative to bcc V, black P (measured enthalpies usually start from red P or else from white P, which lies higher) and O₂ molecules.", "Without a U, r²SCAN can turn an insulating oxide or halide with moments into a metal.", "r²SCAN can give a metal moments that are too large, or that the real one lacks, and can choose the wrong order."], "caution": "Some of these results are doubtful; see the notes after them.", "structure": {"origin_choice": 2, "cell": {"a": 5.391, "c": 12.352}, "sites": [["V", "8c", 0, 0, 0], ["P", "4b", 0, 0.25, 0.375], ["O", "4a", 0, 0.75, 0.125], ["O", "16h", 0, 0.0114, 0.3074]], "relaxed_in": "r²SCAN", "before_relaxation": {"source": "a calculated one from the Materials Project", "space_group": "I4_1/amd", "origin_choice": 2, "cell": {"a": 5.392, "c": 12.359}, "sites": [["V", "8c", 0, 0, 0], ["P", "4b", 0, 0.25, 0.375], ["O", "4a", 0, 0.75, 0.125], ["O", "16h", 0, 0.012, 0.3076]]}}, "values": {"formation_energy_eV_per_atom": -2.542, "energy_above_hull_meV_per_atom": 0, "cohesive_energy_eV_per_atom": 5.91, "band_gap_eV": 0.0, "states_at_fermi_level_per_eV_per_atom": 0.13, "unenhanced_sommerfeld_coefficient_mJ_per_K2_per_mol_of_atoms": 0.31, "density_g_per_cm3": 3.94, "volume_Å3_per_atom": 11.22, "magnetic_order": "ferromagnetic", "kind_of_order_is_decided_in_this_method": true, "net_moment_μB_per_formula_unit": 5.0, "dimensions_of_bonding": 3, "is_polar": false, "nearest_neighbours_Å": {"P–O": 1.53, "V–O": 2.05}, "neighbours": {"V": "6 O (2 at 2.05 and 4 at 2.07 Å) [VO₆ octahedron, angles 80 to 100°]", "P": "4 O at 1.53 Å", "O1": "4 V at 2.05 Å", "O2": "1 P at 1.53 Å and 2 V at 2.07 Å"}, "shortest_distances_of_other_pairs_Å": {"V–V": 2.7}, "lowest_mixture_of_other_formulas": [{"formula": "V4O3(PO4)2", "space_group": "P-1", "share_of_atoms": 0.93, "formation_energy_eV_per_atom": -2.588, "structure_is_from": "our own calculations"}, {"formula": "V2O3", "space_group": "C2/c", "share_of_atoms": 0.039, "formation_energy_eV_per_atom": -2.653, "structure_is_from": "the Materials Project"}, {"formula": "VP", "space_group": "P6_3/mmc", "share_of_atoms": 0.031, "formation_energy_eV_per_atom": -0.918, "structure_is_from": "the Materials Project"}], "energy_above_that_mixture_meV_per_atom": -3}, "measured": ["Measured on V2PO5 (C2/c): band gap 0.48 eV (thermal activation of resistivity).", "Measured on VP0.5O2.5 (alloy, C2/c): saturation moment per atom 0.0675 μB (2 K, magnetisation).", "Measured on VP0.5O2.5 (alloy, C2/c): saturation moment per atom 0.0775 μB (2 K, magnetisation)."], "notes_on_the_results": {"notes": ["The states at the Fermi level are averaged over about 0.1 eV. Its bands overlap so little that this average may be what gives it most of them, so they and the Sommerfeld coefficient are only rough.", "Through its 6 O, V shares faces with 2 V, and corners with 4 V (V–O–V 125°) and 4 P. Through its 4 O, P shares corners with 8 V.", "No other structure of this formula was found to lie lower.", "The relaxed crystal is itself among the listed phases, one from the Materials Project, and the Materials Project or the COD lists a sample in its space group.", "Any gap is under 0.05 eV, as the valence and conduction bands touch or nearly do."]}, "run_times": {"relaxation_and_ground_state": ["r²SCAN single point, 13 runs: from 5 s (16 atoms, 147 k-points, light settings) to 2.1 min (32 atoms, 256 k-points, spin-polarised) on 4 vCPUs, summing to 7.1 min.", "r²SCAN relaxation, 2 runs (spin-polarised, 6 steps): 22 s (16 atoms, 200 k-points) and 55 s (32 atoms, 60 k-points) on 4 vCPUs.", "r²SCAN relaxation (32 atoms, 5×5×5 k-mesh, spin-polarised, 6 steps): 43 s on 16 vCPUs (AMD EPYC).", "r²SCAN single point with band energies, 3 runs (16 atoms, 512 k-points, spin-polarised): from 14 s (bands at 114 k-points) to 36 s (bands at 3 k-points) on 16 vCPUs, summing to 71 s.", "r²SCAN single point with band energies (16 atoms, 512 k-points, bands at 13 k-points, spin-polarised): 47 s on 4 vCPUs (Intel Xeon Platinum 8259CL).", "Together these used 67 vCPU-minutes."]}}